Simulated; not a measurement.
{"material": "amorphous SiO₂/largely crystalline HfO₂ with an oxide layer of 75% Sn and 25% La", "family": "dipole layers between amorphous silica and largely crystalline hafnia", "design": {"dopant": "Sn", "codopant": "La", "share": 25}, "added_cations_1e14_per_cm2": {"La": 1.81, "Sn": 5.44}, "method": "Learned potentials made this structure. NEP89 quenched the two films, and PET-MAD relaxed them, and then, with every mass set to 25 u, melted the middle of the stack at 5000 K, held it at 3200 K for 4.5 ps, cooled it to 1400 K in 9 ps and then to 100 K, and relaxed it. r²SCAN at 500 eV (PAW, Γ point, dipole correction) then relaxed it for up to 12 steps, towards 0.12 eV/Å. Atoms tagged 0 stayed where the potentials put them, and those tagged 2 moved as one body. The undoped stacks' and crystalline oxides' values were calculated beforehand in the DFT code, with the same PAW files. A threshold shift is the vacuum step of a blank, which is the same stack with a layer of HfO₂, less this stack's.", "check_against_measurements": "This method missed its check: for six elements, differences between mean shifts were 0.32 V off, where 0.25 was allowed and predicting no change gives 0.44. That supports a large change's direction, and not its size. The other quantities are unchecked. No measured shift was compared for Sn.", "limits": "There is no silicon channel, gate metal or fixed charge, and the layer was put at the interface by hand. The potentials have no explicit long-range electrostatics. PET-MAD's energies favour large dipoles more than r²SCAN's do, so it probably exaggerates differences between layers. The slab's free faces can set its gap. The melt's height is fixed by an assumed volume for each oxide, which the added thickness mostly repeats.", "note": "This is one small glass. Its step scatters from glass to glass by 0.6 to 1.2 V, depending on the layer, so only the mean of many is a prediction. A state's shares are as the DFT code divides it among the atoms, and another division would give other shares.", "zero_of_the_shifts": "The blank only adds HfO₂ to HfO₂, which should shift nothing, yet its vacuum step lies 0.26 ± 0.05 V from that of the stack with no layer, for an unknown cause. So the zero of these shifts is unsure by about that much, and those from the blank were mostly more negative than the measured ones. This layer's mean shift is negative from the blank and positive from the stack with no layer, so the calculation doesn't show which way it moves a threshold.", "threshold_shift_of_all_cells_V": {"mean": -0.218, "standard_error": 0.074, "cells": 124, "mean_from_the_stack_with_no_layer": 0.048}, "r2SCAN": {"vacuum_step_hafnia_less_silica_eV": -2.483, "slab_gap_eV": 1.501, "highest_filled_state_shares": {"O": 0.95, "Si": 0.04, "Hf": 0.0, "Sn": 0.0, "La": 0.0}, "lowest_empty_state_shares": {"O": 0.59, "Si": 0.01, "Hf": 0.1, "Sn": 0.31, "La": 0.01}, "threshold_shift_V": 1.131, "largest_force_left_eV_per_angstrom": 1.2, "dopants": {"La": {"effective_coordination_number": 5.13, "oxygen_bond_angstrom": 2.42, "share_of_its_oxygens_on_Si": 0.33, "share_of_its_oxygens_on_Hf": 0.75}, "Sn": {"effective_coordination_number": 4.63, "oxygen_bond_angstrom": 2.009, "share_of_its_oxygens_on_Si": 0.27, "share_of_its_oxygens_on_Hf": 0.59}}, "Si_O_Si_bridges": 43, "oxygens_on_one_Si": 11, "O_O_bonds": 0}, "structure_from_the_learned_potentials": {"cell_angstrom": [10.5, 10.5, 29.0], "elements": "O O O O Si O O Si O Si O Si O O O O O Si Si O O Si Si Si O Si O O O Si O O O Si Si O O O Si O Si O O Si O Si O O Si O O O O O Si O O O O O O Si O Si Si O O O Si O O Si O O Hf O O O O O Hf O Hf Hf O O O Hf Hf O Hf Hf O O Hf Hf O O O O O O O O O Hf O O Hf Hf O O O O O O O Hf O O O Hf Hf Hf O Hf Hf O O O Hf O O O Hf O O O Hf O Hf O Hf O O O Sn La O O O O O O Sn O Sn O Sn O O O Sn Sn O O La", "tags": "11101010110011101010101001111111010100000111000000000001100111001111000111221212221211212222211111112212122121221211212111211122221221122111212211111111111111111111111", "positions_angstrom": [[3.588, 5.343, 11.653], [8.095, 8.227, 9.759], [0.321, 4.613, 10.455], [5.884, 2.443, 5.404], [0.485, 3.098, 11.003], [0.564, 1.267, 5.319], [7.223, 1.85, 12.339], [8.22, 1.629, 8.204], [8.948, 5.918, 8.996], [4.242, 5.078, 10.203], [4.979, 0.571, 7.169], [3.121, 4.092, 7.587], [9.114, 5.744, 17.015], [0.892, 9.71, 9.473], [1.066, 8.128, 13.423], [8.508, 2.124, 5.164], [10.091, 9.269, 11.554], [9.2, 8.319, 5.781], [1.515, 8.36, 8.943], [8.0, 7.351, 5.175], [5.627, 0.984, 9.718], [5.835, 0.018, 8.422], [8.85, 8.228, 11.241], [1.862, 1.843, 8.681], [3.276, 1.653, 5.535], [4.471, 7.724, 8.967], [8.227, 2.129, 9.762], [3.216, 4.91, 8.977], [2.5, 4.685, 14.496], [1.284, 8.189, 15.019], [7.526, 4.278, 11.403], [0.808, 7.002, 9.529], [7.012, 6.582, 7.452], [10.159, 6.026, 10.081], [3.934, 6.487, 6.074], [3.069, 8.243, 9.53], [9.583, 1.3, 7.401], [5.411, 6.386, 5.379], [4.66, 1.943, 6.354], [0.157, 7.94, 5.132], [6.974, 6.236, 5.851], [9.649, 2.724, 11.823], [3.194, 1.786, 9.565], [8.105, 2.699, 11.302], [1.915, 0.639, 7.59], [9.534, 1.0, 5.797], [1.792, 3.168, 7.719], [2.84, 7.321, 5.214], [8.152, 7.243, 8.412], [7.395, 0.229, 8.016], [2.162, 9.77, 5.329], [4.149, 7.168, 7.515], [7.429, 4.682, 5.533], [3.195, 5.057, 6.299], [1.643, 8.293, 5.712], [4.284, 1.455, 11.908], [5.089, 6.453, 9.859], [9.048, 9.944, 5.53], [7.467, 2.858, 7.446], [7.747, 8.547, 12.391], [4.947, 3.567, 10.398], [3.659, 0.282, 12.895], [4.41, 3.12, 7.443], [1.981, 0.748, 5.944], [4.55, 1.971, 10.365], [0.673, 2.075, 9.759], [5.513, 8.977, 8.815], [1.738, 2.945, 12.03], [7.337, 3.072, 5.838], [9.196, 7.953, 7.384], [1.437, 8.235, 7.308], [0.819, 9.527, 12.579], [6.074, 6.728, 13.642], [7.216, 2.362, 16.532], [2.165, 0.473, 23.44], [0.413, 6.872, 23.864], [10.313, 8.267, 15.766], [2.169, 9.72, 21.856], [5.746, 3.252, 18.481], [5.666, 9.727, 21.852], [9.164, 0.474, 23.438], [5.666, 7.2, 22.053], [1.983, 9.575, 19.683], [5.665, 0.477, 23.437], [4.964, 9.914, 13.468], [0.988, 2.547, 15.957], [5.665, 1.95, 22.047], [8.833, 9.629, 16.207], [7.417, 8.314, 22.336], [7.416, 4.432, 23.809], [5.665, 5.727, 23.441], [0.417, 3.06, 22.338], [3.917, 4.431, 23.813], [8.328, 0.13, 17.87], [0.345, 6.882, 17.459], [2.067, 4.56, 19.656], [1.969, 3.001, 18.294], [0.289, 8.613, 20.307], [9.237, 8.223, 18.072], [3.951, 2.708, 16.544], [0.416, 4.43, 23.809], [9.166, 7.195, 22.043], [0.213, 0.477, 19.405], [7.419, 6.874, 23.863], [7.451, 0.459, 20.129], [7.416, 3.064, 22.336], [2.166, 7.193, 22.05], [5.476, 0.682, 18.522], [3.914, 8.312, 22.34], [9.089, 9.677, 19.703], [7.416, 9.682, 23.811], [0.414, 9.679, 23.807], [1.816, 8.112, 18.273], [2.166, 1.943, 22.049], [0.255, 5.747, 19.295], [2.727, 0.491, 18.508], [3.914, 6.872, 23.868], [5.816, 9.576, 19.735], [9.167, 1.946, 22.049], [2.097, 5.358, 17.625], [7.526, 5.679, 19.392], [7.274, 1.814, 18.605], [3.915, 3.063, 22.338], [7.449, 7.136, 17.806], [7.457, 8.394, 20.151], [3.962, 2.052, 18.425], [2.165, 5.723, 23.442], [5.665, 4.478, 21.854], [3.915, 1.623, 23.864], [3.917, 9.681, 23.813], [7.747, 4.301, 16.432], [7.415, 1.624, 23.862], [9.163, 9.723, 21.853], [4.025, 5.721, 19.379], [6.608, 8.639, 13.935], [9.167, 4.472, 21.852], [0.416, 1.621, 23.868], [3.797, 3.239, 20.165], [5.709, 4.704, 19.766], [6.351, 5.592, 16.991], [9.165, 5.726, 23.436], [3.901, 8.829, 20.135], [0.417, 8.309, 22.335], [2.168, 4.472, 21.857], [9.16, 3.084, 18.124], [2.266, 9.436, 15.418], [1.442, 0.747, 15.081], [3.767, 7.2, 17.498], [0.262, 0.154, 13.633], [7.423, 8.084, 15.924], [5.099, 3.716, 13.492], [0.421, 3.369, 20.252], [2.387, 10.006, 12.239], [7.636, 10.293, 14.744], [0.324, 1.82, 17.947], [1.802, 6.907, 15.846], [2.422, 3.904, 16.256], [3.139, 1.302, 14.114], [3.212, 3.857, 12.889], [9.478, 6.733, 11.409], [0.04, 0.366, 16.53], [5.782, 8.213, 18.187], [6.593, 4.974, 12.983], [9.214, 4.475, 19.762], [7.611, 4.184, 14.509], [7.543, 3.236, 20.218], [6.305, 1.758, 14.34]]}, "structure_after_r2SCAN": {"cell_angstrom": [10.5, 10.5, 29.0], "elements": "O O O O Si O O Si O Si O Si O O O O O Si Si O O Si Si Si O Si O O O Si O O O Si Si O O O Si O Si O O Si O Si O O Si O O O O O Si O O O O O O Si O Si Si O O O Si O O Si O O Hf O O O O O Hf O Hf Hf O O O Hf Hf O Hf Hf O O Hf Hf O O O O O O O O O Hf O O Hf Hf O O O O O O O Hf O O O Hf Hf Hf O Hf Hf O O O Hf O O O Hf O O O Hf O Hf O Hf O O O Sn La O O O O O O Sn O Sn O Sn O O O Sn Sn O O La", "tags": "11101010110011101010101001111111010100000111000000000001100111001111000111221212221211212222211111112212122121221211212111211122221221122111212211111111111111111111111", "positions_angstrom": [[3.518, 5.523, 11.534], [7.835, 8.122, 9.712], [0.297, 4.562, 10.391], [5.884, 2.443, 5.404], [0.464, 3.081, 11.006], [0.564, 1.267, 5.319], [7.111, 1.967, 12.18], [8.22, 1.629, 8.204], [8.969, 5.902, 8.917], [4.24, 5.123, 10.15], [4.979, 0.571, 7.169], [3.121, 4.092, 7.587], [8.531, 5.731, 16.76], [1.015, 9.44, 9.94], [0.767, 8.196, 12.848], [8.508, 2.124, 5.164], [9.565, 9.369, 11.309], [9.2, 8.319, 5.781], [1.567, 8.248, 8.991], [8.0, 7.351, 5.175], [5.649, 1.039, 9.678], [5.835, 0.018, 8.422], [8.619, 8.119, 11.161], [1.862, 1.843, 8.681], [3.276, 1.653, 5.535], [4.522, 7.702, 8.954], [8.298, 2.139, 9.733], [3.206, 4.929, 8.954], [2.669, 4.923, 14.473], [0.794, 8.152, 14.441], [7.561, 4.338, 11.225], [0.859, 6.859, 9.427], [7.012, 6.582, 7.452], [10.154, 5.986, 10.016], [3.934, 6.487, 6.074], [3.11, 8.133, 9.549], [9.583, 1.3, 7.401], [5.411, 6.386, 5.379], [4.66, 1.943, 6.354], [0.157, 7.94, 5.132], [6.974, 6.236, 5.851], [9.624, 2.763, 11.838], [3.201, 1.81, 9.551], [8.116, 2.75, 11.225], [1.915, 0.639, 7.59], [9.534, 1.0, 5.797], [1.792, 3.168, 7.719], [2.84, 7.321, 5.214], [8.152, 7.243, 8.412], [7.395, 0.229, 8.016], [2.162, 9.77, 5.329], [4.149, 7.168, 7.515], [7.429, 4.682, 5.533], [3.195, 5.057, 6.299], [1.643, 8.293, 5.712], [4.305, 1.36, 11.851], [5.174, 6.427, 9.806], [9.048, 9.944, 5.53], [7.467, 2.858, 7.446], [7.465, 8.168, 12.288], [4.888, 3.605, 10.458], [3.503, 0.149, 12.679], [4.41, 3.12, 7.443], [1.981, 0.748, 5.944], [4.556, 1.979, 10.358], [0.702, 2.005, 9.806], [5.48, 9.003, 8.82], [1.719, 3.045, 12.062], [7.337, 3.072, 5.838], [9.196, 7.953, 7.384], [1.437, 8.235, 7.308], [0.689, 9.554, 11.758], [5.75, 6.508, 13.526], [6.668, 2.282, 16.171], [1.577, 0.358, 22.968], [-0.175, 6.757, 23.392], [9.794, 8.202, 15.187], [1.58, 9.605, 21.384], [5.156, 3.089, 18.114], [5.078, 9.612, 21.38], [8.576, 0.36, 22.966], [5.078, 7.085, 21.581], [1.439, 9.412, 19.188], [5.077, 0.362, 22.965], [4.748, 9.746, 13.3], [0.504, 2.507, 15.343], [5.077, 1.835, 21.575], [8.428, 9.556, 15.837], [6.828, 8.199, 21.864], [6.828, 4.317, 23.337], [5.077, 5.612, 22.969], [-0.171, 2.945, 21.866], [3.328, 4.316, 23.341], [7.97, 0.191, 17.468], [-0.163, 6.809, 16.961], [1.476, 4.461, 19.174], [1.358, 2.867, 17.825], [-0.275, 8.498, 19.84], [8.767, 8.2, 17.63], [3.406, 2.574, 16.202], [-0.173, 4.315, 23.337], [8.578, 7.08, 21.571], [-0.292, 0.369, 18.934], [6.83, 6.759, 23.391], [6.852, 0.283, 19.682], [6.828, 2.949, 21.863], [1.577, 7.078, 21.578], [4.925, 0.533, 18.051], [3.326, 8.197, 21.868], [8.562, 9.611, 19.245], [6.828, 9.567, 23.339], [-0.174, 9.564, 23.335], [1.334, 7.939, 17.799], [1.577, 1.828, 21.576], [-0.285, 5.667, 18.911], [2.169, 0.312, 18.005], [3.325, 6.758, 23.396], [5.205, 9.433, 19.245], [8.578, 1.831, 21.576], [1.405, 5.255, 17.146], [6.987, 5.578, 19.095], [6.697, 1.683, 18.201], [3.327, 2.948, 21.866], [6.913, 7.096, 17.553], [6.899, 8.249, 19.596], [3.382, 1.884, 18.026], [1.577, 5.608, 22.97], [5.077, 4.363, 21.382], [3.327, 1.508, 23.392], [3.329, 9.566, 23.341], [7.244, 4.217, 16.178], [6.826, 1.509, 23.39], [8.575, 9.608, 21.381], [3.404, 5.554, 18.835], [6.248, 8.429, 13.733], [8.578, 4.358, 21.38], [-0.173, 1.506, 23.395], [3.175, 3.108, 19.722], [5.118, 4.622, 19.262], [5.79, 5.489, 16.792], [8.577, 5.611, 22.963], [3.324, 8.712, 19.721], [-0.172, 8.194, 21.863], [1.58, 4.357, 21.385], [8.67, 3.054, 17.623], [1.736, 9.345, 15.027], [1.08, 0.692, 14.493], [3.225, 6.953, 16.776], [0.234, 0.317, 12.815], [6.912, 8.051, 15.694], [5.0, 3.677, 13.329], [-0.173, 3.248, 19.797], [2.394, 9.888, 11.875], [7.377, 10.158, 14.317], [-0.258, 1.69, 17.443], [1.204, 6.836, 15.316], [1.91, 3.771, 15.856], [2.973, 1.087, 13.932], [3.16, 4.098, 12.788], [9.439, 6.712, 11.296], [-0.376, 0.316, 15.979], [5.122, 8.057, 17.744], [6.504, 4.89, 12.76], [8.68, 4.39, 19.307], [7.535, 4.21, 14.312], [7.042, 3.09, 19.742], [5.993, 1.548, 14.011]]}, "run_times": ["melt and quench of 2 cells with the learned potential PET-MAD, 64 runs (167 atoms): 2,199 to 6,487 s each on 4 vCPUs (AMD EPYC, Intel Xeon).", "r²SCAN relaxation, 127 runs (167 atoms): 126 to 1,233 s each on 16 vCPUs (AMD EPYC, Intel Xeon).", "HSE06 single point, 4 runs (167 atoms): 661 to 1,401 s each on 16 vCPUs (AMD EPYC, Intel Xeon)."]}